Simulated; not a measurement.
{"title": "SiH₂Cl₂(g) → SiH₂Cl* + Cl*, at two bonded surface atoms (bare Si and bare Ge) on otherwise H-covered Si(110)", "sort": "dissociative adsorption", "process": "epitaxy on Si from the vapour, or its doping, pretreatment or contamination", "equation": "SiH₂Cl₂(g) → SiH₂Cl* + Cl*", "surface": "H-covered Si(110): unreconstructed. Each dangling bond bears H, except at the reacting site. The site is two bonded surface atoms (Si and Ge), which are bare. What it costs to uncover a site isn't counted. In the equation, * marks a group on the surface.", "molecules": ["dichlorosilane"], "series": [{"series": "dissociative adsorption, as the site's atoms change (reaction: SiH₂Cl₂(g) → SiH₂Cl* + Cl*; crystal: Si; face: (110); cover of the other sites: H; site: two bonded surface atoms)", "what_changes": "the site's atoms", "here": "at two bonded surface atoms (bare Si and bare Ge)"}, {"series": "dissociative adsorption, as the face changes (reaction: SiH₂Cl₂(g) → SiH₂Cl* + Cl*; crystal: Si; cover of the other sites: H; site's atoms: Si and Ge)", "what_changes": "the face", "here": "(110), at two bonded surface atoms (bare Si and bare Ge)"}, {"series": "dissociative adsorption, as the reaction changes (crystal: Si; face: (110); cover of the other sites: H; at two bonded surface atoms (bare Si and bare Ge))", "what_changes": "the reaction", "here": "SiH₂Cl₂(g) → SiH₂Cl* + Cl*"}], "method": {"slab": "The slab has 5 atomic layers, and was built at the bulk's r²SCAN+rVV10 lattice constants. Its lowest layer is held, as is the underside's ending of H. The top's reconstruction and cover were chosen, and weren't tested against others. For this record DFT relaxed all but the 24 held atoms of the slab's 82 (GeSi₅₉H₂₂), in a periodic cell of 11.53 by 10.87 Å at 90° (1.25 nm²) that is 27.5 Å high.", "dft": "Plane-wave PAW DFT in our DFT code, with a cutoff of 510 eV (around which the plane waves fade out), a 2×2 mesh of k-points shifted from Γ by 0.5 and 0.5 of a step, Gaussian smearing of 0.02 eV and a dipole correction. Each gas is one molecule in a box, at the same cutoff. Structures were converged on r²SCAN+rVV10's own forces, to 0.03 eV/Å unless a doubt says otherwise, by our optimiser, in which a learned potential only chooses the next point. Each energy is then a single point with a search for lower electronic states, magnetic ones included. The values in HSE06-D3(BJ), rev-vdW-DF2 and RPBE are such single points on r²SCAN+rVV10's structures, and not those methods' own minima or saddles. RPBE has no dispersion term, so can put a state that dispersion binds, as it does a large adsorbed molecule, far too high.", "search": "Paths were searched with the potential PET-MAD (PET-MAD-S 1.6, learned from r²SCAN without spin), with D3(BJ) added. From 2 choices of reacting atoms it relaxed 98 poses with the bonds half made, tried to climb from 16 of them to saddles, and drove the bonds from 10 other starts, and found 9 paths, repeats included. The choices were of these sorts: SiH₂Cl goes to the Si atom and Cl to the Ge atom; SiH₂Cl goes to the Ge atom and Cl to the Si atom. 3 of the lowest paths were then tried in DFT. The record gives one that runs downhill from the gas if there is one, and otherwise the lowest, preferring those without side reactions. Each saddle has a negative curvature in DFT, and was followed down on both sides. A lower path, or another reaction altogether, may exist. Any barrier between the gas and the path's start wasn't searched for in DFT.", "clusters": "A value “on a cluster” is the slab's in HSE06-D3(BJ), plus the named method's less HSE06-D3(BJ)'s on H14Cl2GeSi6, which is cut from each structure around the reacting atoms, with H on its 10 cut bonds. A gas is its own cluster. Those runs are our DFT code's, all-electron and scalar-relativistic, with the functionals in x2c-TZVPPall with added diffuse functions, and with no counterpoise correction. CCSD(T) is on restricted Hartree–Fock orbitals, with a frozen core and frozen natural orbitals, in x2c-TZVPPall, and MP2 adds the step to x2c-QZVPPall with diffuse functions, without extrapolating. Whatever the cluster leaves out, such as most of a molecule's binding by dispersion, stays the hybrid's. As a test of the cut, the change from r²SCAN+rVV10 to HSE06-D3(BJ) in the barrier differs by 0.01 eV between cluster and slab, or 8% of that value.", "zero_point_terms": "They are harmonic, from the vibrations of 13 atoms at and around the reacting bonds, with all the others held. Each is for r²SCAN+rVV10's own states, and needn't suit a method whose value is between others.", "warnings": "The optimiser's points go through the program's interface for dynamics, which can warn of a trajectory's energy whenever the search jumps to an unrelated structure. A real change of electronic state at a given structure shows against its single point, and is then listed as a doubt."}, "known_errors": ["This sort of step missed our check against measurements. Against 3 measured activation energies of hydrides' and HCl's sticking on Si(001) and Ge(001), with zero-point terms added and the lowest of our mechanisms for each, r²SCAN+rVV10 was off by 0.33 eV on average (98% of their mean size), and too low in each. On the same structures the error was 0.26 eV (77%) in HSE06-D3(BJ), 0.21 eV (62%) in rev-vdW-DF2, 0.19 eV (57%) in RPBE. An apparent activation energy of sticking is only a rough measure of the saddle's energy from the gas.", "In 94 random steps of this kind, a second search with two to four times the tries found a path more than 0.1 eV lower, or one with no barrier, in 6, where barriers averaged 1.0 eV. Six slower ones hadn't ended, and neither search can find a mechanism that wasn't among its routes.", "On our structures, mostly of non-metals, VASP's single points repeated 133 of r²SCAN+rVV10's barriers to 0.008 eV on average (1% of their mean size), and 159 reaction energies to 0.012 eV (1%). A finer k-mesh moved such values by under 0.01 eV on average (under 1%), and by 0.17 eV at most.", "Energies are electronic ones, extrapolated to no smearing, with no zero-point, thermal or entropy terms and no spin–orbit coupling. They hold for this slab and coverage, and the slab's size wasn't varied for this case."], "reacting_bonds": {"site_and_mechanism": "SiH₂Cl goes to the Ge atom and Cl to the Si atom", "bonds_to_form": ["Si83–Ge2", "Cl84–Si5"], "bonds_to_break": ["Si83–Cl84"]}, "outcome": "One saddle was found on the path.", "values": [{"quantity": "barrier", "definition": "The energy of the saddle less that of the path's start.", "eV": {"r²SCAN+rVV10": 0.15, "CCSD(T) on a cluster": 0.24, "HSE06-D3(BJ)": 0.17, "rev-vdW-DF2": 0.22, "RPBE": 0.27, "ωB97M-V on a cluster": 0.23}, "agreement": "The slab's 3 methods with dispersion span 0.07 eV, or 47% of r²SCAN+rVV10's value.", "zero_point_term_to_add_eV": {"r²SCAN+rVV10": -0.01}}, {"quantity": "saddle's energy from the gas", "definition": "The energy of the saddle less that of the reactants apart. It's negative where the saddle lies below the gas's level.", "eV": {"r²SCAN+rVV10": -0.22, "CCSD(T) on a cluster": -0.17, "HSE06-D3(BJ)": -0.34, "rev-vdW-DF2": -0.13, "RPBE": 0.54, "ωB97M-V on a cluster": -0.26}, "agreement": "The slab's 3 methods with dispersion agree on the sign, and span 0.21 eV, or 95% of r²SCAN+rVV10's value. RPBE, without dispersion, has the opposite sign to r²SCAN+rVV10.", "zero_point_term_to_add_eV": {"r²SCAN+rVV10": 0.01}}, {"quantity": "reverse barrier", "definition": "The energy of the saddle less that of the path's end.", "eV": {"r²SCAN+rVV10": 1.83, "CCSD(T) on a cluster": 2.0, "HSE06-D3(BJ)": 1.9, "rev-vdW-DF2": 1.68, "RPBE": 1.51, "ωB97M-V on a cluster": 1.93}, "agreement": "The slab's 3 methods with dispersion span 0.22 eV, or 12% of r²SCAN+rVV10's value.", "zero_point_term_to_add_eV": {"r²SCAN+rVV10": -0.03}}, {"quantity": "largest rise", "definition": "Each method's own largest rise from one state to a later one, between the reactants and the products, among the states that it calculated. In r²SCAN+rVV10 it's from the path's start to the saddle.", "eV": {"r²SCAN+rVV10": 0.15, "CCSD(T) on a cluster": 0.24, "HSE06-D3(BJ)": 0.17, "rev-vdW-DF2": 0.22, "RPBE": 0.54, "ωB97M-V on a cluster": 0.23}, "agreement": "The slab's 3 methods with dispersion span 0.07 eV, or 47% of r²SCAN+rVV10's value.", "zero_point_term_to_add_eV": {"r²SCAN+rVV10": -0.01}}, {"quantity": "adsorption energy", "definition": "The energy of the path's start less that of the reactants apart. It's negative where the gas binds, before it reacts. Only places near the reacting sites were searched.", "eV": {"r²SCAN+rVV10": -0.37, "CCSD(T) on a cluster": -0.41, "HSE06-D3(BJ)": -0.51, "rev-vdW-DF2": -0.35, "RPBE": 0.26, "ωB97M-V on a cluster": -0.49}, "agreement": "The slab's 3 methods with dispersion agree on the sign, and span 0.16 eV, or 43% of r²SCAN+rVV10's value. RPBE, without dispersion, has the opposite sign to r²SCAN+rVV10.", "zero_point_term_to_add_eV": {"r²SCAN+rVV10": 0.02}}, {"quantity": "reaction energy", "definition": "The energy of the path's end less that of the reactants apart. It's negative where the step releases energy. The product is the minimum in which this path ends, and may not be the lowest.", "eV": {"r²SCAN+rVV10": -2.06, "CCSD(T) on a cluster": -2.17, "HSE06-D3(BJ)": -2.24, "rev-vdW-DF2": -1.8, "RPBE": -0.98, "ωB97M-V on a cluster": -2.19}, "agreement": "The slab's 3 methods with dispersion agree on the sign, and span 0.44 eV, or 21% of r²SCAN+rVV10's value. RPBE, without dispersion, has the same sign as r²SCAN+rVV10.", "zero_point_term_to_add_eV": {"r²SCAN+rVV10": 0.04}}, {"quantity": "reaction energy to the lowest product found", "definition": "The same equation's energy, to the lowest product of a separate search over sites and conformers, which a learned potential proposed and DFT relaxed. No path to that product was calculated. This case's series take this value. Its route or site, before it relaxed: SiH₂Cl goes to the Ge atom and Cl to the Si atom. In it Ge2 is bonded to Si5, Si4, Si14 and Si83; Si5 is bonded to Cl84, Si3, Si17 and Ge2; Si83 is bonded to H86, H87, Cl85 and Ge2; Cl84 is bonded to Si5.", "eV": {"r²SCAN+rVV10": -2.12, "HSE06-D3(BJ)": -2.3, "rev-vdW-DF2": -1.87, "RPBE": -1.07}, "agreement": "The slab's 3 methods with dispersion agree on the sign, and span 0.43 eV, or 20% of r²SCAN+rVV10's value. RPBE, without dispersion, has the same sign as r²SCAN+rVV10."}], "rate_constants": {"about": "log₁₀ of rates in s⁻¹ over one saddle at one site, by harmonic transition-state theory. Each takes its method's energies, and r²SCAN+rVV10's quantum vibrations of the atoms that the zero-point terms cover, with those under 50 cm⁻¹ raised to that. The spread is that of the methods with dispersion. It isn't the whole error, since tunnelling, other paths, anharmonic motion and the other atoms' entropy are left out. None is given where a barrier is too low for the theory, or from a molecule that the method binds by under 3kT. They haven't been checked against measurements, and aren't rates of growth or etching.", "tables": [{"of": "From the gas over the saddle. It's for a free site and an ideal gas at 1 Torr, and holds while adsorbed molecules mostly desorb again. None is given where they would mostly fill the site.", "rates": [{"celsius": 400, "log10_per_second": {"r²SCAN+rVV10": 1.9, "CCSD(T) on a cluster": 1.5, "HSE06-D3(BJ)": 2.7, "rev-vdW-DF2": 1.2, "RPBE": -3.8, "ωB97M-V on a cluster": 2.1}, "spread_in_decades": 1.5}, {"celsius": 600, "log10_per_second": {"r²SCAN+rVV10": 1.7, "CCSD(T) on a cluster": 1.4, "HSE06-D3(BJ)": 2.4, "rev-vdW-DF2": 1.1, "RPBE": -2.7, "ωB97M-V on a cluster": 1.9}, "spread_in_decades": 1.3}, {"celsius": 800, "log10_per_second": {"r²SCAN+rVV10": 1.6, "CCSD(T) on a cluster": 1.4, "HSE06-D3(BJ)": 2.2, "rev-vdW-DF2": 1.2, "RPBE": -1.9, "ωB97M-V on a cluster": 1.8}, "spread_in_decades": 1.0}, {"celsius": 1000, "log10_per_second": {"r²SCAN+rVV10": 1.6, "CCSD(T) on a cluster": 1.4, "HSE06-D3(BJ)": 2.1, "rev-vdW-DF2": 1.2, "RPBE": -1.4, "ωB97M-V on a cluster": 1.7}, "spread_in_decades": 0.9}]}, {"of": "From the path's start over the saddle. The molecule can desorb instead, so this doesn't rank gases by how readily they react.", "rates": [{"celsius": 400, "log10_per_second": {"r²SCAN+rVV10": 10.4, "CCSD(T) on a cluster": 9.8, "HSE06-D3(BJ)": 10.3, "rev-vdW-DF2": 9.9, "RPBE": null, "ωB97M-V on a cluster": 9.8}, "spread_in_decades": 0.6}, {"celsius": 600, "log10_per_second": {"r²SCAN+rVV10": 10.7, "CCSD(T) on a cluster": 10.2, "HSE06-D3(BJ)": 10.6, "rev-vdW-DF2": 10.3, "RPBE": null, "ωB97M-V on a cluster": 10.2}, "spread_in_decades": 0.5}, {"celsius": 800, "log10_per_second": {"r²SCAN+rVV10": 10.8, "CCSD(T) on a cluster": 10.4, "HSE06-D3(BJ)": 10.7, "rev-vdW-DF2": 10.5, "RPBE": null, "ωB97M-V on a cluster": 10.4}, "spread_in_decades": 0.4}, {"celsius": 1000, "log10_per_second": {"r²SCAN+rVV10": 10.9, "CCSD(T) on a cluster": 10.6, "HSE06-D3(BJ)": 10.9, "rev-vdW-DF2": 10.6, "RPBE": null, "ωB97M-V on a cluster": 10.6}, "spread_in_decades": 0.3}]}, {"of": "Backwards from the path's end over the saddle.", "rates": [{"celsius": 400, "log10_per_second": {"r²SCAN+rVV10": -1.0, "CCSD(T) on a cluster": -2.2, "HSE06-D3(BJ)": -1.5, "rev-vdW-DF2": 0.2, "RPBE": 1.4, "ωB97M-V on a cluster": -1.7}, "spread_in_decades": 2.4}, {"celsius": 600, "log10_per_second": {"r²SCAN+rVV10": 2.1, "CCSD(T) on a cluster": 1.2, "HSE06-D3(BJ)": 1.7, "rev-vdW-DF2": 3.1, "RPBE": 4.0, "ωB97M-V on a cluster": 1.6}, "spread_in_decades": 1.9}, {"celsius": 800, "log10_per_second": {"r²SCAN+rVV10": 4.1, "CCSD(T) on a cluster": 3.3, "HSE06-D3(BJ)": 3.8, "rev-vdW-DF2": 4.9, "RPBE": 5.6, "ωB97M-V on a cluster": 3.7}, "spread_in_decades": 1.6}, {"celsius": 1000, "log10_per_second": {"r²SCAN+rVV10": 5.5, "CCSD(T) on a cluster": 4.8, "HSE06-D3(BJ)": 5.2, "rev-vdW-DF2": 6.1, "RPBE": 6.7, "ωB97M-V on a cluster": 5.1}, "spread_in_decades": 1.3}]}]}, "notes": ["HSE06-D3(BJ)'s values, and those on a cluster that build on them, are less sure, since the program warned of the path's start (dispersion reference change)."], "states": {"about": "All of these are r²SCAN+rVV10's, unless a key names another method. An atom's number is its place in the cell, and a bonded neighbour is any atom within about 1.3 times the sum of the covalent radii, which at a saddle can be a mere contact. Energies count from the surface before the step, with any arriving gas far away. An imaginary wavenumber is from DFT's curvature along a direction that the optimiser's model gave, so its size is a lower limit. Stiff vibrations are the harmonic ones above 1300 cm⁻¹, of the atoms around the reacting bonds alone. Bader's charges are left out where their basins were doubtful, and on a slab with covalent bonds between like atoms, where their signs can mislead. Löwdin's are on another scale, and are too positive by the electrons that their orbitals miss, as their mean shows. A slab's gap and edges are those of the whole thin slab at its k-points, surface states and underside included, so they aren't the material's own. Those points omit Γ, so they can overstate even the slab's gap, and serve only to compare states. Where a molecule has no bound empty level, its LUMO is a state of its box. The dipole is the whole cell's, and is positive where its positive end is on top.", "in_order": [{"state": "the surface before the step", "is": "a minimum", "stiff_vibrations_per_cm": [2132, 2157], "bonded_neighbours_Å": {"Ge2": "Si5 2.35, Si4 2.44, Si14 2.51", "Si5": "Si17 2.33, Si3 2.33, Ge2 2.35"}, "loewdin_charges_e": {"Ge2": -0.17, "Si5": 0.23, "mean of all atoms": 0.04}, "gap_eV": {"r²SCAN+rVV10": 1.13, "HSE06-D3(BJ)": 1.54}, "band_edges_from_the_vacuum_eV": {"r²SCAN+rVV10": {"highest_filled": -5.25, "lowest_empty": -4.12}, "HSE06-D3(BJ)": {"highest_filled": -5.45, "lowest_empty": -3.91}}, "dipole_e_Å": -0.06}, {"state": "the arriving gas", "is": "a molecule of SiH₂Cl₂", "lengths_Å": {"Si83–Cl84": 2.04}, "stiff_vibrations_per_cm": [2268, 2280], "bonded_neighbours_Å": {"Si83": "H86 1.47, H87 1.47, Cl84 2.04, Cl85 2.04", "Cl84": "Si83 2.04"}, "loewdin_charges_e": {"Si83": 0.97, "Cl84": -0.24, "mean of all atoms": 0.07}, "homo_lumo_gap_eV": {"r²SCAN+rVV10": 7.38, "HSE06-D3(BJ)": 8.03}}, {"state": "the path's start", "is": "a minimum", "energy_eV": -0.37, "lengths_Å": {"Si83–Ge2": 3.56, "Cl84–Si5": 2.78, "Si83–Cl84": 2.09}, "stiff_vibrations_per_cm": [2119, 2146, 2283, 2312], "bonded_neighbours_Å": {"Ge2": "Si5 2.37, Si4 2.43, Si14 2.46", "Si5": "Si3 2.34, Si17 2.34, Ge2 2.37", "Si83": "H87 1.47, H86 1.47, Cl85 2.04, Cl84 2.09", "Cl84": "Si83 2.09"}, "loewdin_charges_e": {"Ge2": -0.26, "Si5": 0.26, "Si83": 0.94, "Cl84": -0.16, "mean of all atoms": 0.04}, "gap_eV": {"r²SCAN+rVV10": 1.43, "HSE06-D3(BJ)": 1.85}, "dipole_e_Å": 0.11}, {"state": "the saddle", "is": "a saddle", "energy_eV": -0.22, "lengths_Å": {"Si83–Ge2": 2.82, "Cl84–Si5": 2.31, "Si83–Cl84": 2.27}, "angles_deg": {"Cl84–Si83–Ge2": 79, "Si83–Cl84–Si5": 97}, "imaginary_wavenumber_per_cm": 74, "stiff_vibrations_per_cm": [2129, 2147, 2229, 2285], "bonded_neighbours_Å": {"Ge2": "Si5 2.35, Si14 2.40, Si4 2.40, Si83 2.82", "Si5": "Cl84 2.31, Si17 2.33, Si3 2.34, Ge2 2.35", "Si83": "H87 1.47, H86 1.47, Cl85 2.10, Cl84 2.27, Ge2 2.82", "Cl84": "Si83 2.27, Si5 2.31"}, "loewdin_charges_e": {"Ge2": -0.26, "Si5": 0.3, "Si83": 0.82, "Cl84": -0.07, "mean of all atoms": 0.04}, "gap_eV": {"r²SCAN+rVV10": 1.91, "HSE06-D3(BJ)": 2.32}, "dipole_e_Å": -0.19}, {"state": "the path's end", "is": "a minimum", "energy_eV": -2.06, "lengths_Å": {"Si83–Ge2": 2.4, "Cl84–Si5": 2.09, "Si83–Cl84": 4.23}, "stiff_vibrations_per_cm": [2153, 2170, 2207, 2254], "bonded_neighbours_Å": {"Ge2": "Si5 2.38, Si4 2.39, Si14 2.40, Si83 2.40", "Si5": "Cl84 2.09, Si3 2.34, Si17 2.35, Ge2 2.38", "Si83": "H87 1.48, H86 1.48, Cl85 2.06, Ge2 2.40", "Cl84": "Si5 2.09"}, "loewdin_charges_e": {"Ge2": -0.15, "Si5": 0.4, "Si83": 0.66, "Cl84": -0.24, "mean of all atoms": 0.04}, "gap_eV": {"r²SCAN+rVV10": 2.06, "HSE06-D3(BJ)": 2.49}, "dipole_e_Å": -0.21}]}, "structures": {"about": "Positions in Å of the reacting groups and the atoms that hold them, with the vacuum along +z. The slab is periodic in its plane, so two bonded atoms may be printed a cell apart. The minima and saddles are r²SCAN+rVV10's.", "the path's start": "Ge2 3.76 1.08 15.26; Si3 7.67 1.34 14.82; Si4 1.96 2.67 14.88; Si5 5.60 2.40 14.56; Si14 3.87 0.04 13.03; Si17 5.75 4.11 12.97; Si83 5.14 2.47 18.23; Cl84 5.96 3.86 16.90; Cl85 5.66 3.11 20.10; H86 3.68 2.52 18.09; H87 5.78 1.17 17.96", "the saddle": "Ge2 3.82 1.19 15.07; Si3 7.71 1.35 14.82; Si4 1.97 2.70 14.86; Si5 5.70 2.53 14.62; Si14 3.83 -0.03 13.00; Si17 5.77 4.15 12.95; Si83 4.62 1.58 17.74; Cl84 5.53 3.41 16.75; Cl85 5.26 2.28 19.62; H86 3.16 1.64 17.95; H87 5.43 0.37 17.60", "the path's end": "Ge2 3.84 1.33 14.95; Si3 7.71 1.35 14.88; Si4 1.91 2.73 14.89; Si5 5.80 2.69 14.86; Si14 3.84 -0.03 12.98; Si17 5.76 4.09 12.97; Si83 3.77 0.24 17.09; Cl84 5.80 3.91 16.56; Cl85 5.41 0.73 18.23; H86 2.56 0.72 17.80; H87 3.75 -1.24 17.02"}, "run_times": ["relaxations with the learned potential PET-MAD and D3(BJ) (82 atoms): 34 s on 8 vCPUs (AMD EPYC).", "r²SCAN+rVV10 relaxation in our DFT code, with the learned potential PET-MAD choosing the steps, 9 runs (82 to 87 atoms): 30 to 84 s each on 16 vCPUs (AMD EPYC).", "r²SCAN+rVV10 single point in our DFT code, with a search for lower electronic states, 12 runs (82 to 87 atoms): 60 to 120 s each on 16 vCPUs (AMD EPYC, AMD EPYC 9755, Intel Xeon).", "search for the step's paths with the learned potential PET-MAD and D3(BJ) (87 atoms): 1,274 s on 16 vCPUs (AMD EPYC).", "r²SCAN+rVV10 relaxation of a molecule in our DFT code, with the learned potential PET-MAD choosing the steps (5 atoms): 17 s on 8 vCPUs (AMD EPYC).", "r²SCAN+rVV10 single point of a molecule in our DFT code, with a search for lower electronic states (5 atoms): 21 s on 8 vCPUs (AMD EPYC).", "r²SCAN+rVV10 search for saddles and their ends in our DFT code, with the learned potential PET-MAD choosing the steps (87 atoms): 682 s on 16 vCPUs (AMD EPYC).", "search for the lowest product with the learned potential PET-MAD and D3(BJ) (87 atoms): 144 s on 16 vCPUs (Intel Xeon).", "rev-vdW-DF2 single point in our DFT code, with a search for lower electronic states, 2 runs (82 to 87 atoms): 42 to 81 s each on 16 vCPUs (AMD EPYC).", "RPBE single point in our DFT code, with a search for lower electronic states, 2 runs (82 to 87 atoms): 29 to 46 s each on 16 vCPUs (AMD EPYC).", "HSE06-D3(BJ) single point in our DFT code, with a search for lower electronic states (87 atoms): 20 s on one H100.", "ωB97M-V single point in our DFT code, with a search for lower electronic states (87 atoms): 44 s on one H100.", "rev-vdW-DF2 single point of a molecule in our DFT code, with a search for lower electronic states (5 atoms): 11 s on 8 vCPUs (AMD EPYC).", "RPBE single point of a molecule in our DFT code, with a search for lower electronic states (5 atoms): 7 s on 8 vCPUs (AMD EPYC).", "HSE06-D3(BJ) single point of a molecule in our DFT code, with a search for lower electronic states (5 atoms): 16 s on 8 vCPUs (AMD EPYC).", "HSE06-D3(BJ) single point in our DFT code, with a search for lower electronic states (82 atoms): 14 s on one H200.", "rev-vdW-DF2 single points on 3 structures in our DFT code, with a search for lower electronic states (87 atoms): 239 s on 16 vCPUs (AMD EPYC).", "RPBE single points on 3 structures in our DFT code, with a search for lower electronic states (87 atoms): 126 s on 16 vCPUs (AMD EPYC).", "HSE06-D3(BJ) single points on 3 structures in our DFT code, with a search for lower electronic states (87 atoms): 44 s on one H200.", "r²SCAN+rVV10 force constants by finite differences in our DFT code, 4 runs (82 to 87 atoms): 391 to 721 s each on 16 vCPUs (AMD EPYC).", "r²SCAN+rVV10 force constants by finite differences in our DFT code (5 atoms): 58 s on 8 vCPUs (AMD EPYC).", "single points of a molecule or a capped cluster in HSE06-D3(BJ), ωB97M-V, r²SCAN+rVV10, in a triple-zeta basis, in our DFT code, 5 runs (5 to 23 atoms): 3 to 46 s each on 8 vCPUs (AMD EPYC, Intel Xeon).", "CCSD(T) of a molecule or a capped cluster in a triple-zeta basis, with MP2 in a quadruple-zeta one, in our DFT code (18 atoms): 55 s on 16 vCPUs (AMD EPYC).", "CCSD(T) of a molecule or a capped cluster in a triple-zeta basis, with MP2 in a quadruple-zeta one, in our DFT code (5 atoms): 5 s on 8 vCPUs (AMD EPYC).", "CCSD(T) of a molecule or a capped cluster in a triple-zeta basis, with MP2 in a quadruple-zeta one, in our DFT code, 3 runs (23 atoms): 90 to 120 s each on 32 vCPUs (AMD EPYC)."]}